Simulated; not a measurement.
{"formula": "Pd8Al2Sb", "space_group": "C2/m", "property": "relaxed structure and formation energy", "method": {"name": "r²SCAN", "program": "dft", "known_error": "On alloys and other crystals with few anions or none in our tests, it missed measured formation enthalpies by 0.05 eV per atom and volumes by 1.5% on average. Its competing phases and elements may have used any of our builds. Put on one zero, their energies agreed within 0.13 meV per atom in nine of ten, but about one magnetic run in fifty ended in another state."}, "notes": ["A learned potential took the relaxation's first steps, and DFT finished it. No distortion of lower symmetry was looked for, except any that an order of spins or orbitals brings, so the crystal may be unstable against one.", "The values with spin–orbit coupling rest on a further run, with no atom moved. All the others leave it out.", "The hull is built from a list of measured and predicted phases of these elements, in the same method. Most of those were relaxed by a learned potential and then loosely by DFT, which in a few left the potential's cell as it was.", "In our tests the cohesive energies of 22 transition metals missed by 0.4 eV per atom on average, and a compound carries its elements' errors in proportion.", "The states at the Fermi level are averaged over about 0.1 eV.", "A label such as Pd1 counts that element's sites, in the structure's order.", "The formation energy is relative to fcc Pd (ferromagnetic in r²SCAN, unlike the real metal; the moments lower that metal by about 10 meV per Pd atom), fcc Al and rhombohedral Sb.", "Our list of phases has no other structure of this formula, so none was compared."], "structure": {"cell": {"a": 14.101, "b": 4.077, "c": 6.2, "beta": 108.82}, "sites": [["Pd", "4i", 0.1006, 0, 0.4699], ["Pd", "4i", 0.1753, 0, 0.9394], ["Pd", "4i", 0.323, 0, 0.7406], ["Pd", "4i", 0.4658, 0, 0.2545], ["Al", "4i", 0.299, 0, 0.3272], ["Sb", "2a", 0, 0, 0]], "relaxed_in": "r²SCAN", "before_relaxation": {"source": "a calculated one from the Alexandria database", "space_group": "C2/m", "cell": {"a": 14.219, "b": 4.113, "c": 6.236, "beta": 108.37}, "sites": [["Pd", "4i", 0.1002, 0, 0.4696], ["Pd", "4i", 0.1754, 0, 0.9398], ["Pd", "4i", 0.3246, 0, 0.743], ["Pd", "4i", 0.4652, 0, 0.2543], ["Al", "4i", 0.298, 0, 0.3277], ["Sb", "2a", 0, 0, 0]]}}, "values": {"formation_energy_eV_per_atom": -0.593, "energy_above_hull_meV_per_atom": 27, "cohesive_energy_eV_per_atom": 4.46, "band_gap_eV": 0.0, "states_at_fermi_level_per_eV_per_atom": 0.37, "unenhanced_sommerfeld_coefficient_mJ_per_K2_per_mol_of_atoms": 0.88, "density_g_per_cm3": 10.11, "volume_Å3_per_atom": 15.34, "magnetic_order": "none", "formation_energy_with_spin_orbit_eV_per_atom": -0.588, "band_gap_with_spin_orbit_eV": 0.0, "states_at_fermi_level_with_spin_orbit_per_eV_per_atom": 0.38, "dimensions_of_bonding": 3, "is_polar": false, "nearest_neighbours_Å": {"Pd–Al": 2.47, "Pd–Sb": 2.62}, "neighbours": {"Pd1": "3 Al (2 at 2.57 and 1 at 3.19 Å), 9 Pd at 2.76 to 3.04 Å and 1 Sb at 2.80 Å", "Pd2": "3 Al (1 at 2.47 and 2 at 2.72 Å), 1 Sb at 2.62 Å and 8 Pd at 2.74 to 2.85 Å [distorted cuboctahedron]", "Pd3": "3 Al (1 at 2.47 and 2 at 2.61 Å), 8 Pd at 2.74 to 3.17 Å and 2 Sb at 3.22 Å", "Pd4": "1 Al at 2.53 Å, 2 Sb at 2.71 Å and 9 Pd at 2.81 to 3.17 Å", "Al": "10 Pd (9 at 2.47 to 2.72 and 1 at 3.19 Å)", "Sb": "12 Pd (8 at 2.62 to 2.80 and 4 at 3.22 Å) [distorted cuboctahedron]"}, "shortest_distances_of_other_pairs_Å": {"Al–Al": 3.54}, "lowest_mixture_of_other_formulas": [{"formula": "Pd13Al5", "space_group": "C2/m", "share_of_atoms": 0.468, "formation_energy_eV_per_atom": -0.714, "structure_is_by_analogy": true}, {"formula": "Pd20Sb7", "space_group": "R-3", "share_of_atoms": 0.351, "formation_energy_eV_per_atom": -0.439, "structure_is_from": "the Materials Project"}, {"formula": "Pd5Al2", "space_group": "Pnma", "share_of_atoms": 0.182, "formation_energy_eV_per_atom": -0.731, "structure_is_by_analogy": true}], "energy_above_that_mixture_meV_per_atom": 27}, "notes_on_the_results": {"notes": ["The relaxed crystal is itself among the listed phases, one from Alexandria.", "No lower state came from starting with parallel spins."]}, "run_times": {"relaxation_and_ground_state": ["The learned potential PET-MAD, first guess at the structure, which DFT may not use (11 atoms): 18 s on 4 vCPUs (AMD EPYC).", "r²SCAN single point, 2 runs (11 atoms): 12 s (72 k-points, spin-polarised) and 12 s (200 k-points, light settings) on 4 vCPUs (AMD EPYC).", "r²SCAN single point, 3 runs (11 atoms): from 8 s (200 k-points, spin-polarised, light settings) to 12 s (560 k-points) on 16 vCPUs (AMD EPYC), summing to 30 s.", "r²SCAN relaxation, 2 runs (11 atoms): 16 s (243 k-points, 7 steps) and 27 s (560 k-points, 5 steps) on 16 vCPUs (AMD EPYC).", "r²SCAN single point with band energies (11 atoms, 315 k-points, bands at 348 k-points): 16 s on 16 vCPUs (AMD EPYC).", "r²SCAN single point with density of states (11 atoms, 135 k-points, 1,080-point k-mesh for the density of states): 11 s on 16 vCPUs (AMD EPYC).", "r²SCAN+SOC single point with density of states (11 atoms, 135 k-points, 1,080-point k-mesh for the density of states): 50 s on 16 vCPUs (AMD EPYC).", "Together these used 43 vCPU-minutes."]}}